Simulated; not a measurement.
{"formula": "Bi2OS2", "space_group": "C2/m", "property": "lattice thermal conductivity", "of": {"temperature_K": 600}, "method": {"name": "the phonons' Boltzmann equation with three-phonon, four-phonon and isotope scattering, and wave-like tunnelling between branches, on forces from r²SCAN+rVV10", "program": "The DFT code, phono3py 4.13 and FourPhonon 1.3, with our own scripts for the force constants", "known_error": "In our tests near 300 K, some in PBEsol, crystals that were too anharmonic for this method or had imaginary modes came out at 0.3 to 4 times the measured value."}, "notes": ["The crystal is taken as perfectly ordered, and any mixing of its elements on one kind of site, as in a solid solution, would usually lower the conductivity, and greatly if their masses differ widely.", "An element's sites are numbered in the order in which the structure lists them.", "Wavevectors q are in the reciprocal axes of the conventional cell.", "The vibrations are calculated without spin–orbit coupling, which can shift them with such heavy atoms.", "The remaining notes are on the crystal's structure and ground state.", "Without spin–orbit coupling, the gap in r²SCAN+rVV10 of a compound of Pb, Bi or Po can be far wider than the real one, as it is in PbTe and Bi₂Te₃.", "With spin–orbit coupling a gap in r²SCAN+rVV10 is usually too narrow, so it needn't be nearer the real one than the gap without."], "caution": "Some of these results are doubtful; see the notes after them.", "values": {"conductivity_W_per_m_K": null}, "structure": {"cell": {"a": 10.986, "b": 4.108, "c": 10.546, "beta": 102.08}, "sites": [["Bi", "4i", 0.1119, 0, 0.3828], ["Bi", "4i", 0.198, 0, 0.863], ["O", "4i", 0.2421, 0, 0.0705], ["S", "4i", 0.3476, 0, 0.4097], ["S", "4i", 0.4173, 0, 0.7959]], "relaxed_in": "r²SCAN+rVV10", "starting_structure": "a calculated one from the Alexandria database"}, "ground_state": {"method": "r²SCAN+rVV10", "program": "dft", "energy_above_hull_meV_per_atom": 56, "magnetic_order": "none"}, "notes_on_the_results": {"notes": ["The conductivity isn't settled, since at 600 K the calculated widths of its phonons are on average 9.1% of their frequencies, and we trust this perturbation theory only up to 8%. The fitted force constants give no imaginary phonon.", "Much of the heat would pass by tunnelling between modes, which this method overestimates in a crystal of weakly bound layers, chains or molecules. The solution itself came to 1.20 W/(m K), as a mean over directions. That and the figures below may be far off, and count as no values. In our tests, crystals that were too anharmonic mostly came out at 0.4 to 0.9 times their measured conductivities, but CuI at 4 times. The force constants were fitted to the forces in 142 randomly displaced supercells, with Born charges found by perturbation theory with r²SCAN.", "By direction, the solution came to 0.62 W/(m K) along a, 2.25 along b and 0.78 along c, and its principal values are 0.56, 0.80 and 2.25. The lowest lies 18° from the normal to b and c. The lowest isn't settled, since much of it is tunnelling between modes, which this method overestimates across weakly bound layers or chains.", "The heat capacity is 1.73 MJ/(m³ K). In displacements as large as classical thermal motion's, the cubic forces are 24% of the harmonic ones. The strongest bonds set that figure, which says little of a loosely held atom. Over all the modes, most of which carry little heat, the phonons' widths are on average 9.1% of their frequencies. Four-phonon collisions make 20% of the scattering of those that carry the heat.", "Half of the heat is carried by phonons below 40 cm⁻¹, and nine tenths below 397, in a spectrum that reaches 616. Half is carried by free paths of over 5.2 nm, in modes that hold 3.5% of the heat capacity. Half is carried by phonons that are faster than 1.7 km/s, and half by those that live longer than 3.6 ps. These medians follow whichever modes still carry the heat, so more scattering can raise them.", "By frequency, in steps of 50 cm⁻¹ from zero, the shares of the heat are 60, 16, 8, 2, 1, 1, 1, 1, 5 and 2%, with 4% above 500. By branch, counted from the lowest at each wavevector, the first 6 carry 18, 20, 15, 5, 5 and 4%, and the other 24 together 32%.", "These are the 8 modes with the largest shares of the heat on this mesh of 1,050 wavevectors, each with its number of equivalent wavevectors, its frequency, speed and lifetime, and their joint share: branch 3 at q = (0, 0, 1/7), ×2, 13 cm⁻¹, 2.8 km/s, 51 ps, 2.0%; branch 2 at q = (0, 0, 1/7), ×2, 11 cm⁻¹, 2.2 km/s, 51 ps, 1.4%; branch 1 at q = (1/5, 1/15, 0), ×4, 15 cm⁻¹, 2.3 km/s, 20 ps, 1.2%; branch 2 at q = (0, 1/15, 0), ×2, 13 cm⁻¹, 2.3 km/s, 33 ps, 1.2%; branch 3 at q = (1/5, 0, −1/7), ×2, 19 cm⁻¹, 2.7 km/s, 24 ps, 1.2%; branch 2 at q = (0, 1/15, 1/7), ×4, 12 cm⁻¹, 1.9 km/s, 30 ps, 1.2%; branch 3 at q = (1/5, 0, 0), ×2, 17 cm⁻¹, 2.6 km/s, 20 ps, 1.1%; branch 3 at q = (1/5, 1/15, 0), ×4, 20 cm⁻¹, 3.0 km/s, 8.6 ps, 0.9%. The modes nearest Γ also stand for the longer waves that the mesh misses, so their shares, and those of the lowest frequencies, depend on the mesh. The four-phonon rates are sampled at random, so the lifetime and share of a mode that is scattered mostly that way can be far off.", "It would be 24% higher without four-phonon scattering, the same with one isotope of each element, and 3% lower by relaxation times, which treat every collision as resisting the flow. Tunnelling between modes gives 20% of it, or 0.24 W/(m K), which is left out of the shares of the heat above. Our own correction for the longest sound waves, which phono3py's mesh samples poorly, gives 6% of the conductivity. In grains of 100 nm, whose walls scatter every phonon, it is 1.08 W/(m K), or 90% as much. That includes 0.25 W/(m K) of tunnelling, which was calculated again with the walls' scattering added to the modes' widths. Of the heat in those grains, tunnelling aside, half is carried below 45 cm⁻¹ and nine tenths below 415, and the lowest three branches carry 47%. Tunnelling isn't calculated again for the mean values without four-phonon scattering and with one isotope of each element, but is held at 0.24 W/(m K).", "By the fitted force constants, the lowest optical mode at Γ is 36 cm⁻¹, moving the atoms mostly along b, with 98% of its kinetic energy on Bi (98% on Bi1); and the lowest mode of the waves that double the cell, at the zone-boundary point q = (1, 0, 0), is 17 cm⁻¹, moving the atoms mostly along b, with 91% of its kinetic energy on Bi (60% on Bi1 and 31% on Bi2). Under 40 cm⁻¹ the fit can be off by tens of cm⁻¹, and can hide a weak instability. A mode can be low because its atoms are heavy, so these shares needn't show which atom is held most loosely.", "At 600 K its phonons are strongly damped. Heat then also shifts their frequencies, which is left out, and can change the value by a third or more.", "A separate calculation of its harmonic spectrum, by frozen waves, found no imaginary mode at its own wavevectors.", "The remaining notes are on the crystal's structure and ground state.", "The crystal lies 56 meV per atom above another structure of this formula, one from the Materials Project in space group P4/nmm."]}, "run_times": {"this_property": ["Drawing of randomly displaced supercells: 1 s on 4 vCPUs (Intel Xeon).", "r²SCAN+rVV10 single point, 130 runs: from 5 s (40 atoms, 2×2×2 k-mesh) to 36 s (50 atoms, 24 k-points) on 16 vCPUs, summing to 27 min.", "r²SCAN+rVV10 single point, 16 runs (30 atoms): from 17 s (2×2×2 k-mesh) to 28 s (8 k-points) on 4 vCPUs, summing to 5.7 min.", "r²SCAN DFPT permittivity and Born charges with their ground state (10 atoms, 80 k-points, further k-points of its own for the field's response): 30 s on 16 vCPUs (AMD EPYC).", "phono3py and FourPhonon, phonon Boltzmann transport with three-phonon scattering and randomly sampled four-phonon processes, after a fit of force constants to given forces (10 atoms, 1,050 three-phonon q-points): 6.3 min on 16 vCPUs (AMD EPYC).", "Together these used 9.3 vCPU-hours."]}}